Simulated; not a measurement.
{"formula": "Mg3PdBi", "space_group": "P2_1/m", "property": "plasma frequency and Fermi velocity", "method": {"name": "r²SCAN", "program": "The DFT code and BoltzTraP2 26.3.1", "known_error": "In our tests on 28 metals, its plasma frequencies missed the measured ones by 13% in the median and were mostly too high, most of all in the magnets Fe and FeSn, at 1.7 and 2.6 times the measured."}, "notes": ["BoltzTraP2 interpolated the bands from 1936 irreducible k-points. The sums over the Fermi surface are at 300 K, without spin–orbit coupling. The plasma frequency is Drude's, unscreened. All electrons are taken to have one mean free path λ, which isn't calculated. Correlations that make electrons heavier are left out."], "values": {"plasma_frequency_eV": 3.83, "rms_fermi_velocity_1e5_m_per_s": 6.43, "resistivity_times_mean_free_path_1e-16_ohm_m2": 23.0, "lowest_plasma_frequency_eV": 2.84, "highest_plasma_frequency_eV": 4.4, "resistivity_times_mean_free_path_along_best_axis_1e-16_ohm_m2": 17.5, "resistivity_times_mean_free_path_along_worst_axis_1e-16_ohm_m2": 38.2}, "structure": {"cell": {"a": 7.055, "b": 4.483, "c": 7.093, "beta": 103.05}, "sites": [["Mg", "2e", 0.1481, 0.25, 0.0274], ["Mg", "2e", 0.258, 0.25, 0.4595], ["Mg", "2e", 0.7977, 0.25, 0.2598], ["Pd", "2e", 0.973, 0.25, 0.6547], ["Bi", "2e", 0.6106, 0.25, 0.794]], "relaxed_in": "r²SCAN", "starting_structure": "a calculated one from the Alexandria database"}, "ground_state": {"method": "r²SCAN", "program": "dft", "energy_above_hull_meV_per_atom": 90, "magnetic_order": "none"}, "notes_on_the_results": {"notes": ["The plasma frequency is 4.40 eV at 18° from [101], 4.07 along b and 2.84 at 18° from [10−1], with a root mean square of 3.83. On their own k-mesh, these sums have 0.30 states per eV and atom at the Fermi level.", "The resistivity times λ is 17.5 × 10⁻¹⁶ Ω m² at 18° from [101], 21.1 along b and 38.2 at 18° from [10−1], with a harmonic mean of 23.0."]}, "run_times": {"this_property": ["r²SCAN single point with band energies, 8 runs (10 atoms, 210 k-points): from 10 s (bands at 100 k-points) to 23 s (bands at 968 k-points) on 16 vCPUs (AMD EPYC), summing to 2.2 min.", "BoltzTraP2, band interpolation and Boltzmann transport, 4 runs (10 atoms): from 6 s (4 bands, 100 irreducible k-points) to 26 s (5 bands, 1,936 irreducible k-points) on 4 vCPUs (AMD EPYC), summing to 50 s.", "Together these used 38 vCPU-minutes."]}}